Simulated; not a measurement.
{"material": "amorphous SiO₂/largely crystalline HfO₂ with an oxide layer of 75% Sr and 25% La", "family": "dipole layers between amorphous silica and largely crystalline hafnia", "design": {"dopant": "La", "codopant": "Sr", "share": 75}, "added_cations_1e14_per_cm2": {"La": 1.81, "Sr": 5.44}, "method": "Learned potentials made this structure. NEP89 quenched the two films, and PET-MAD relaxed them, and then, with every mass set to 25 u, melted the middle of the stack at 5000 K, held it at 3200 K for 4.5 ps, cooled it to 1400 K in 9 ps and then to 100 K, and relaxed it. r²SCAN at 500 eV (PAW, Γ point, dipole correction) then relaxed it for up to 12 steps, towards 0.12 eV/Å. Atoms tagged 0 stayed where the potentials put them, and those tagged 2 moved as one body. The undoped stacks' and crystalline oxides' values were calculated beforehand in the DFT code, with the same PAW files. A threshold shift is the vacuum step of a blank, which is the same stack with a layer of HfO₂, less this stack's.", "check_against_measurements": "This method missed its check: for six elements, differences between mean shifts were 0.32 V off, where 0.25 was allowed and predicting no change gives 0.44. That supports a large change's direction, and not its size. The other quantities are unchecked. Measured with Sr alone, in other stacks: the most negative of five caps of unknown dose (Kirsch et al., Applied Physics Letters, 2008), whose shifts were 0.25 to 0.6 V in size (Sivasubramani et al., VLSI Symposium 2007).", "limits": "There is no silicon channel, gate metal or fixed charge, and the layer was put at the interface by hand. The potentials have no explicit long-range electrostatics. PET-MAD's energies favour large dipoles more than r²SCAN's do, so it probably exaggerates differences between layers. The slab's free faces can set its gap. The melt's height is fixed by an assumed volume for each oxide, which the added thickness mostly repeats.", "note": "This is one small glass. Its step scatters from glass to glass by 0.6 to 1.2 V, depending on the layer, so only the mean of many is a prediction. A state's shares are as the DFT code divides it among the atoms, and another division would give other shares.", "zero_of_the_shifts": "The blank only adds HfO₂ to HfO₂, which should shift nothing, yet its vacuum step lies 0.26 ± 0.05 V from that of the stack with no layer, for an unknown cause. So the zero of these shifts is unsure by about that much, and those from the blank were mostly more negative than the measured ones.", "threshold_shift_of_all_cells_V": {"mean": -1.017, "standard_error": 0.077, "cells": 128, "mean_from_the_stack_with_no_layer": -0.752}, "r2SCAN": {"vacuum_step_hafnia_less_silica_eV": 0.107, "slab_gap_eV": 3.822, "highest_filled_state_shares": {"O": 0.96, "Si": 0.0, "Hf": 0.04, "La": 0.0, "Sr": 0.0}, "lowest_empty_state_shares": {"O": 0.6, "Si": 0.08, "Hf": 0.21, "La": 0.02, "Sr": 0.09}, "threshold_shift_V": -1.734, "largest_force_left_eV_per_angstrom": 0.073, "dopants": {"La": {"effective_coordination_number": 4.94, "oxygen_bond_angstrom": 2.399, "share_of_its_oxygens_on_Si": 0.36, "share_of_its_oxygens_on_Hf": 0.64}, "Sr": {"effective_coordination_number": 5.21, "oxygen_bond_angstrom": 2.557, "share_of_its_oxygens_on_Si": 0.57, "share_of_its_oxygens_on_Hf": 0.63}}, "Si_O_Si_bridges": 41, "oxygens_on_one_Si": 14, "O_O_bonds": 0}, "structure_from_the_learned_potentials": {"cell_angstrom": [10.5, 10.5, 29.0], "elements": "O O O Si O Si Si Si O O O O O O Si O Si Si O O O O O O Si O Si O O Si Si Si O Si O O O Si Si O O O O O O O O Si O O O Si O Si O O O O O O Si O Si O Si O Si O Si O Si O O O O O O O Hf O O O O O O Hf Hf Hf O Hf O Hf O O Hf O O O O O O O O O O Hf O O Hf O O O O Hf O Hf Hf O O O O Hf O Hf O O Hf O O O Hf Hf O O Hf Hf Hf Hf O Hf Hf O O Hf O La O Sr O Sr O Sr La O O O Sr O Sr Sr O", "tags": "10100011111111100111100011000101010111110011101110101110000000100111000011211211212212221111122212121121122211221111222221211221111121222221222111111111111111111", "positions_angstrom": [[5.239, 7.738, 11.483], [4.009, 0.845, 5.638], [1.371, 2.892, 14.361], [4.506, 9.771, 5.753], [3.148, 3.468, 6.106], [2.521, 4.906, 6.702], [2.88, 5.021, 9.596], [9.117, 2.957, 9.131], [5.604, 1.102, 13.247], [9.871, 4.785, 11.944], [3.904, 3.387, 13.097], [2.113, 9.137, 12.086], [1.321, 5.162, 10.015], [8.264, 0.831, 10.675], [4.22, 1.826, 13.597], [4.399, 2.02, 7.998], [7.486, 9.611, 5.945], [4.677, 3.004, 9.204], [4.032, 2.046, 15.184], [10.025, 9.152, 12.362], [8.449, 8.998, 14.547], [7.993, 0.663, 5.803], [10.472, 0.589, 6.188], [8.596, 8.468, 5.53], [7.666, 9.881, 10.479], [3.282, 3.471, 9.864], [9.773, 7.464, 6.086], [3.448, 8.718, 5.042], [9.188, 4.302, 8.216], [7.664, 2.858, 15.485], [3.411, 1.947, 6.701], [9.951, 6.066, 12.991], [0.634, 7.739, 5.197], [2.308, 3.744, 13.357], [2.069, 1.305, 7.359], [8.609, 6.966, 12.816], [8.673, 8.86, 9.676], [8.568, 8.618, 13.026], [0.514, 4.125, 10.978], [6.407, 5.606, 10.599], [2.666, 6.396, 5.994], [0.243, 10.16, 8.584], [7.441, 9.268, 12.021], [5.761, 4.102, 8.541], [1.571, 3.402, 11.949], [9.349, 5.873, 6.014], [6.171, 9.802, 9.714], [0.823, 8.31, 11.715], [0.59, 8.057, 10.125], [8.902, 1.745, 8.082], [7.997, 3.504, 10.187], [9.834, 4.478, 6.727], [3.829, 6.065, 10.332], [6.557, 4.154, 9.949], [10.418, 2.887, 10.1], [1.863, 9.152, 6.882], [10.144, 7.732, 7.663], [6.03, 9.548, 5.172], [9.42, 3.087, 5.922], [0.948, 4.583, 6.876], [9.185, 1.55, 6.482], [3.348, 5.159, 8.059], [5.297, 6.804, 10.22], [7.209, 9.273, 7.508], [2.166, 7.961, 5.768], [5.634, 2.88, 10.566], [10.128, 8.698, 8.993], [10.207, 5.739, 14.556], [1.078, 0.036, 7.244], [4.611, 9.432, 7.351], [5.838, 8.989, 8.306], [5.655, 7.423, 8.694], [0.286, 2.404, 17.92], [3.542, 6.367, 15.983], [1.716, 4.312, 23.906], [5.583, 0.866, 20.239], [8.348, 7.952, 19.4], [4.155, 0.803, 23.955], [1.479, 1.114, 19.03], [8.373, 0.26, 18.755], [1.751, 2.566, 21.949], [3.27, 9.418, 15.331], [1.715, 0.812, 23.902], [6.968, 7.807, 23.906], [1.157, 7.757, 16.514], [5.593, 4.306, 22.432], [0.344, 4.309, 22.43], [8.261, 6.056, 23.53], [10.311, 4.372, 20.223], [4.609, 9.656, 19.488], [0.756, 6.881, 12.47], [9.096, 6.178, 19.924], [5.294, 4.11, 20.36], [4.158, 4.305, 23.956], [5.592, 0.805, 22.433], [9.405, 0.808, 23.958], [4.902, 2.69, 18.104], [1.753, 9.557, 21.948], [2.392, 2.978, 19.336], [9.408, 4.307, 23.956], [3.147, 0.516, 19.96], [0.287, 7.787, 20.281], [9.724, 2.56, 22.14], [7.694, 5.171, 19.019], [1.104, 4.398, 16.549], [8.259, 9.555, 23.531], [9.729, 9.56, 22.142], [4.476, 2.555, 22.142], [1.445, 7.533, 18.624], [0.63, 9.677, 18.353], [7.003, 6.058, 21.947], [9.727, 6.058, 22.137], [10.307, 6.126, 18.258], [1.618, 5.996, 15.527], [5.326, 7.99, 20.255], [0.034, 2.594, 15.88], [8.258, 2.557, 23.533], [4.477, 9.554, 22.14], [7.004, 9.552, 21.949], [6.967, 4.309, 23.903], [1.717, 7.806, 23.9], [4.764, 1.311, 16.79], [1.754, 6.054, 21.944], [9.456, 9.58, 19.791], [8.712, 3.474, 16.609], [4.478, 6.055, 22.14], [0.342, 0.811, 22.432], [5.367, 7.949, 14.501], [2.441, 5.282, 13.805], [6.86, 4.025, 14.717], [1.694, 9.829, 16.407], [4.262, 2.453, 19.965], [9.409, 7.805, 23.952], [2.705, 0.781, 17.338], [0.344, 7.806, 22.428], [5.596, 7.804, 22.433], [3.008, 6.054, 23.528], [3.007, 2.557, 23.531], [4.157, 7.804, 23.956], [1.066, 4.348, 18.647], [3.009, 9.554, 23.53], [7.001, 2.556, 21.95], [6.964, 0.806, 23.903], [4.588, 8.041, 16.283], [0.023, 0.818, 20.362], [4.433, 9.366, 12.85], [2.431, 5.822, 18.816], [7.488, 2.177, 12.388], [3.245, 8.499, 18.283], [0.8, 0.776, 12.893], [8.878, 2.178, 14.541], [7.759, 9.935, 16.598], [5.424, 6.019, 19.106], [6.738, 1.659, 16.134], [0.438, 0.593, 15.557], [6.149, 7.09, 17.136], [8.306, 5.912, 16.535], [5.33, 9.938, 17.517], [5.083, 5.595, 13.883], [8.299, 2.555, 19.685], [3.081, 0.915, 12.957]]}, "structure_after_r2SCAN": {"cell_angstrom": [10.5, 10.5, 29.0], "elements": "O O O Si O Si Si Si O O O O O O Si O Si Si O O O O O O Si O Si O O Si Si Si O Si O O O Si Si O O O O O O O O Si O O O Si O Si O O O O O O Si O Si O Si O Si O Si O Si O O O O O O O Hf O O O O O O Hf Hf Hf O Hf O Hf O O Hf O O O O O O O O O O Hf O O Hf O O O O Hf O Hf Hf O O O O Hf O Hf O O Hf O O O Hf Hf O O Hf Hf Hf Hf O Hf Hf O O Hf O La O Sr O Sr O Sr La O O O Sr O Sr Sr O", "tags": "10100011111111100111100011000101010111110011101110101110000000100111000011211211212212221111122212121121122211221111222221211221111121222221222111111111111111111", "positions_angstrom": [[5.323, 7.767, 11.431], [4.009, 0.845, 5.638], [1.724, 2.895, 14.316], [4.506, 9.771, 5.753], [3.148, 3.468, 6.106], [2.521, 4.906, 6.702], [2.912, 5.022, 9.601], [9.138, 2.952, 9.142], [5.796, 1.093, 13.079], [9.995, 4.802, 11.99], [4.113, 3.351, 12.926], [2.261, 9.181, 12.036], [1.352, 5.16, 10.002], [8.31, 0.839, 10.593], [4.469, 1.85, 13.569], [4.399, 2.02, 7.998], [7.486, 9.611, 5.945], [4.717, 3.003, 9.192], [4.577, 2.252, 15.131], [10.164, 9.192, 12.272], [8.693, 9.117, 14.492], [7.993, 0.663, 5.803], [10.472, 0.589, 6.188], [8.596, 8.468, 5.53], [7.714, 9.88, 10.452], [3.326, 3.474, 9.854], [9.773, 7.464, 6.086], [3.448, 8.718, 5.042], [9.188, 4.302, 8.216], [8.143, 2.763, 15.413], [3.411, 1.947, 6.701], [10.136, 6.109, 13.004], [0.634, 7.739, 5.197], [2.549, 3.753, 13.239], [2.069, 1.305, 7.359], [8.791, 7.006, 12.845], [8.707, 8.828, 9.668], [8.732, 8.665, 12.989], [0.583, 4.119, 10.986], [6.429, 5.588, 10.602], [2.666, 6.396, 5.994], [0.243, 10.16, 8.584], [7.56, 9.272, 12.001], [5.796, 4.106, 8.532], [1.679, 3.387, 11.906], [9.349, 5.873, 6.014], [6.208, 9.805, 9.702], [0.972, 8.35, 11.664], [0.695, 8.071, 10.079], [8.902, 1.745, 8.082], [8.037, 3.526, 10.199], [9.834, 4.478, 6.727], [3.861, 6.067, 10.328], [6.583, 4.137, 9.952], [10.445, 2.898, 10.108], [1.863, 9.152, 6.882], [10.144, 7.732, 7.663], [6.03, 9.548, 5.172], [9.42, 3.087, 5.922], [0.948, 4.583, 6.876], [9.185, 1.55, 6.482], [3.348, 5.159, 8.059], [5.329, 6.793, 10.215], [7.209, 9.273, 7.508], [2.166, 7.961, 5.768], [5.682, 2.844, 10.529], [10.163, 8.688, 8.998], [10.479, 5.786, 14.555], [1.078, 0.036, 7.244], [4.611, 9.432, 7.351], [5.838, 8.989, 8.306], [5.655, 7.423, 8.694], [0.847, 2.423, 17.885], [3.91, 6.346, 15.832], [2.479, 4.297, 23.791], [6.251, 0.826, 20.14], [9.103, 7.973, 19.082], [4.918, 0.788, 23.841], [2.134, 1.148, 18.923], [9.034, 0.298, 18.724], [2.514, 2.55, 21.834], [3.815, 9.456, 15.304], [2.478, 0.797, 23.787], [7.73, 7.792, 23.792], [1.658, 7.804, 16.392], [6.355, 4.291, 22.318], [1.107, 4.294, 22.316], [9.024, 6.04, 23.416], [10.95, 4.396, 20.11], [5.252, 9.63, 19.428], [0.917, 6.921, 12.43], [9.707, 6.189, 19.828], [5.982, 4.073, 20.234], [4.92, 4.29, 23.842], [6.355, 0.789, 22.319], [10.168, 0.793, 23.843], [5.546, 2.566, 18.005], [2.516, 9.542, 21.833], [3.061, 2.994, 19.195], [10.171, 4.292, 23.841], [3.803, 0.52, 19.818], [0.947, 7.791, 20.182], [10.487, 2.545, 22.026], [8.301, 5.205, 18.945], [1.57, 4.395, 16.443], [9.022, 9.54, 23.417], [10.492, 9.545, 22.028], [5.239, 2.54, 22.028], [2.025, 7.528, 18.503], [1.269, 9.685, 18.251], [7.765, 6.043, 21.832], [10.49, 6.042, 22.022], [10.94, 6.107, 18.151], [1.964, 6.01, 15.415], [6.057, 7.976, 20.149], [0.481, 2.573, 15.869], [9.021, 2.542, 23.418], [5.24, 9.539, 22.025], [7.766, 9.536, 21.834], [7.73, 4.294, 23.788], [2.48, 7.791, 23.785], [5.286, 1.263, 16.649], [2.516, 6.039, 21.829], [10.113, 9.596, 19.725], [9.132, 3.335, 16.612], [5.24, 6.04, 22.025], [1.104, 0.796, 22.318], [5.749, 7.854, 14.401], [2.699, 5.296, 13.664], [7.316, 3.947, 14.689], [2.162, 9.862, 16.303], [4.922, 2.411, 19.881], [10.172, 7.79, 23.838], [3.232, 0.801, 17.182], [1.107, 7.791, 22.313], [6.358, 7.789, 22.318], [3.771, 6.039, 23.414], [3.77, 2.542, 23.417], [4.92, 7.789, 23.842], [1.686, 4.348, 18.538], [3.772, 9.538, 23.416], [7.764, 2.54, 21.835], [7.727, 0.791, 23.788], [5.038, 7.976, 16.198], [0.734, 0.796, 20.266], [4.665, 9.365, 12.879], [3.06, 5.82, 18.696], [7.741, 2.169, 12.409], [3.877, 8.412, 18.262], [0.978, 0.79, 12.923], [9.369, 2.203, 14.423], [8.266, 9.773, 16.717], [5.779, 6.0, 19.062], [7.249, 1.496, 15.948], [0.848, 0.58, 15.51], [6.55, 6.96, 17.046], [8.702, 5.806, 16.559], [5.871, 9.902, 17.439], [5.424, 5.472, 13.952], [8.932, 2.614, 19.513], [3.269, 0.879, 13.178]]}, "run_times": ["melt and quench of 2 cells with the learned potential PET-MAD, 64 runs (161 atoms): 2,054 to 5,359 s each on 4 vCPUs (AMD EPYC, Intel Xeon).", "r²SCAN relaxation, 128 runs (161 atoms): 134 to 1,491 s each on 16 vCPUs (AMD EPYC, Intel Xeon).", "HSE06 single point, 4 runs (161 atoms): 350 to 534 s each on 16 vCPUs (AMD EPYC)."]}